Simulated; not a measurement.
{"series": "Substitutes for Ga, and its vacancy, at the perfect screw dislocation (glide set) in GaP", "what_changes": "the defect", "about": "These values are gathered from the members' own records, and the series may have further members that aren't given here. A pair of members is compared in the methods that have both. The methods disagree on it if two put it in opposite orders, each by more than any stated margin, and it's otherwise too close to tell if one is within that margin. Signs are counted likewise. A percentage is null where the mean size is within the margin. Agreement between methods doesn't show that they're right.", "quantities": [{"quantity": "the binding energy at the best place found, with the Fermi level at mid-gap unless a note says otherwise, in eV (positive for attraction)", "methods_and_checks": ["Plane-wave PAW DFT, on periodic arrays of dislocations 1 to 4 nm apart. r²SCAN relaxed the structures, and the other methods are single points. This kind of calculation missed its small check against measurements. In Si, r²SCAN binds neutral O 44% and neutral B 90% more strongly than measured, and neutral Au 53% more weakly, though measurements average over sites. A weaker check of sites, mostly against images of nitride alloys, passed with 9 of 10: in eight cases in GaN, AlN and diamond (four from one experiment) r²SCAN puts the solute on the observed side of the core, as its size alone would, and in GaN it picks the dislocation that gathers more Al, but not the one that gathers more Mg. Binding energies in other hosts, and the charge levels, are unchecked."], "members": [{"member": "vacancy", "note": "Its charge is −1 at the core and −2 in the perfect crystal. Its record lists doubts.", "r²SCAN": 1.99, "HSE06": 2.28, "dielectric-dependent r²SCAN hybrid": 2.17}, {"member": "Be", "note": "Its charge is −1 at the core and −1 in the perfect crystal.", "r²SCAN": 0.1, "HSE06": 0.1, "dielectric-dependent r²SCAN hybrid": 0.11}, {"member": "B", "r²SCAN": 0.13, "HSE06": 0.12, "dielectric-dependent r²SCAN hybrid": 0.13}, {"member": "C", "note": "Its charge is −1 at the core and +1 in the perfect crystal. The guest has left its site and is bonded to Ga, as when it changes places with a neighbour, but only in the perfect crystal.", "r²SCAN": 1.61, "HSE06": 1.4, "dielectric-dependent r²SCAN hybrid": 1.58}, {"member": "Mg", "note": "Its charge is −1 at the core and −1 in the perfect crystal.", "r²SCAN": 0.64, "HSE06": 0.66, "dielectric-dependent r²SCAN hybrid": 0.66}, {"member": "Al", "r²SCAN": 0.04, "HSE06": 0.04, "dielectric-dependent r²SCAN hybrid": 0.04}, {"member": "Si", "note": "Its charge is +1 at the core and +1 in the perfect crystal.", "r²SCAN": 0.19, "HSE06": 0.2, "dielectric-dependent r²SCAN hybrid": 0.2}, {"member": "P", "note": "Its charge is 0 at the core and +1 in the perfect crystal.", "r²SCAN": 1.71, "HSE06": 1.66, "dielectric-dependent r²SCAN hybrid": 1.72}, {"member": "Ti", "r²SCAN": 0.76, "HSE06": 0.77, "dielectric-dependent r²SCAN hybrid": 0.77}, {"member": "Cr", "note": "Its charge is −1 at the core and −1 in the perfect crystal. Its record lists doubts.", "r²SCAN": 1.18, "HSE06": 1.26, "dielectric-dependent r²SCAN hybrid": 1.24}, {"member": "Mn", "note": "Its charge is −1 at the core and −1 in the perfect crystal.", "r²SCAN": 0.55, "HSE06": 0.6, "dielectric-dependent r²SCAN hybrid": 0.59}, {"member": "Ni", "note": "Its charge is −1 at the core and −1 in the perfect crystal. The main value in HSE06 and the dielectric-dependent r²SCAN hybrid is for another structure at the core, which was relaxed with 2 μB, while r²SCAN's has 0.", "r²SCAN": 0.66, "HSE06": 0.59, "dielectric-dependent r²SCAN hybrid": 0.55}, {"member": "Cu", "note": "Its charge is 0 at the core and −2 in the perfect crystal.", "r²SCAN": 0.43, "HSE06": 0.77, "dielectric-dependent r²SCAN hybrid": 0.62}, {"member": "Zn", "note": "Its charge is −1 at the core and −1 in the perfect crystal.", "r²SCAN": 0.26, "HSE06": 0.3, "dielectric-dependent r²SCAN hybrid": 0.29}, {"member": "Ge", "note": "Its charge is +1 at the core and +1 in the perfect crystal.", "r²SCAN": 0.44, "HSE06": 0.43, "dielectric-dependent r²SCAN hybrid": 0.45}, {"member": "As", "note": "Its charge is 0 at the core and +1 in the perfect crystal.", "r²SCAN": 1.53, "HSE06": 1.51, "dielectric-dependent r²SCAN hybrid": 1.53}, {"member": "Cd", "note": "Its charge is −1 at the core and −1 in the perfect crystal.", "r²SCAN": 0.6, "HSE06": 0.6, "dielectric-dependent r²SCAN hybrid": 0.62}, {"member": "In", "r²SCAN": 0.33, "HSE06": 0.31, "dielectric-dependent r²SCAN hybrid": 0.33}, {"member": "Sn", "note": "Its charge is +1 at the core and +1 in the perfect crystal.", "r²SCAN": 0.57, "HSE06": 0.57, "dielectric-dependent r²SCAN hybrid": 0.58}, {"member": "Au", "note": "Its charge is −1 at the core and −2 in the perfect crystal.", "r²SCAN": 1.02, "HSE06": 1.06, "dielectric-dependent r²SCAN hybrid": 1.06}], "agreement": {"margin": 0.03, "all methods": {"on_each_member's_sign": {"agree": 20, "disagree": 0}, "on_each_pair's_order": {"agree": 173, "disagree": 8, "too_close_to_tell": 9}}, "HSE06 against r²SCAN": {"on_each_member's_sign": {"agree": 20, "disagree": 0}, "on_each_pair's_order": {"agree": 173, "disagree": 6, "too_close_to_tell": 11}, "mean_difference": 0.0245, "mean_absolute_difference_as_percent_of_the_mean_size": 8.6, "mean_absolute_difference_in_changes_between_members_as_percent_of_their_mean_size": 16.8}, "dielectric-dependent r²SCAN hybrid against r²SCAN": {"on_each_member's_sign": {"agree": 20, "disagree": 0}, "on_each_pair's_order": {"agree": 177, "disagree": 4, "too_close_to_tell": 9}, "mean_difference": 0.025, "mean_absolute_difference_as_percent_of_the_mean_size": 5.3, "mean_absolute_difference_in_changes_between_members_as_percent_of_their_mean_size": 9.3}}}]}